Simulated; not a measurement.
{"formula": "YIr2", "space_group": "Fd-3m", "property": "electron–phonon coupling and superconductivity", "method": {"name": "Harmonic phonons and their coupling to the electrons by linear response in r²SCAN, without spin–orbit coupling, and then the isotropic Eliashberg equations, with an assumed μ* of 0.13, the conventional value (arXiv:cond-mat/9604124), which we take at the phonons' root mean square energy", "program": "dft", "known_error": "In our tests on 39 superconductors it gave 0.3 to 5.5 times the measured transition temperature, and typically 1.3 times, on 20 its λ was typically 1.5 times the value inferred from experiment, and a few metals that hardly superconduct, or don't, got transitions of up to 12 K."}, "notes": ["The mesh of phonons stands for a supercell 13 Å wide. The electrons' smearing of 0.4 eV, with which the phonons were calculated, can hide a weak charge-density wave. For the sums over the Fermi surface, the phonons and their coupling were interpolated onto a much denser mesh.", "The anisotropic transition temperature is from equations that let the gap vary over the Fermi surface, and follow the density of states away from the Fermi level.", "Spin–orbit coupling is left out, which may matter with Ir.", "A transition temperature of zero means that none was found down to 0.1 K."], "caution": "The crystal's structure or ground state is in some doubt; see the notes after the results.", "values": {"electron_phonon_coupling_lambda": 0.35, "lambda_by_the_element_that_moves": {"Y": 0.07, "Ir": 0.28}, "three_lowest_branches_share_of_lambda_percent": 19, "most_strongly_coupled_share_of_the_zone_that_gives_half_of_lambda_percent": 30, "superconducting_temperature_K": 0.0, "superconducting_temperature_at_other_mu_star_K": {"0.10": 0.2, "0.16": 0}, "superconducting_temperature_anisotropic_K": 0.12, "sommerfeld_coefficient_with_phonon_enhancement_mJ_per_K2_per_mol_of_formula_units": 4.7, "states_of_both_spins_at_fermi_level_per_eV_per_atom": 0.5, "plasma_energy_eV": 2.6, "root_mean_square_fermi_speed_1e6_m_per_s": 0.3, "coupling_weighted_logarithmic_mean_phonon_energy_meV": 11, "coupling_weighted_root_mean_square_phonon_energy_meV": 13, "lambda_times_mean_square_phonon_energy_meV2": 59, "phonon_energy_below_which_half_of_lambda_lies_meV": 11, "highest_phonon_energy_meV": 27}, "measured": ["Measured: superconducting temperature 1.38 K.", "Measured: superconducting temperature 2.18 K."], "structure": {"origin_choice": 2, "cell": {"a": 7.539}, "sites": [["Y", "8a", 0.125, 0.125, 0.125], ["Ir", "16d", 0.5, 0.5, 0.5]], "relaxed_in": "r²SCAN", "starting_structure": "a measured one from the Crystallography Open Database"}, "ground_state": {"method": "r²SCAN", "program": "dft", "energy_above_hull_meV_per_atom": 0, "magnetic_order": "none"}, "notes_on_the_results": {"notes": ["With an eighth of the points on the mesh for the Fermi surface, λ comes out 8% higher. That is usually mostly the coarser mesh's own error, and no error bar. The full mesh's density of states is within 3% of the converged one. The phonons' own mesh wasn't refined. At q = (0.5, 0.5, 0.5) in the reciprocal axes of the cell that is given, where a distortion would double the primitive cell, the phonons are merely interpolated, so an instability there could be missed.", "The remaining notes are on the crystal's structure and ground state.", "Spin–orbit coupling takes the ground state's density of states at the Fermi level from 0.52 to 0.73 per eV per atom. So large a change may come from a sharp peak, and is then unreliable."]}, "run_times": {"this_property": ["r²SCAN single point, 2 runs (6 atoms): 5 s (5×5×5 k-mesh) and 7 s (1,024 k-points) on 4 vCPUs (AMD EPYC).", "r²SCAN relaxation (6 atoms, 7×7×7 k-mesh, 2 steps): 6 s on 4 vCPUs (AMD EPYC).", "r²SCAN DFPT electron–phonon coupling with its ground state, Boltzmann resistivity and Eliashberg equations (6 atoms, 432 k-points, 16-point q-mesh, 8,192-point fine k- and q-mesh): 32 min on 16 vCPUs (AMD EPYC).", "Together these used 8.4 vCPU-hours."]}}